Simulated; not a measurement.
{"material": "amorphous La₅₀Ti₅₀ oxide", "nominal_atomic_percent": {"La": 18.18, "O": 63.64, "Ti": 18.18}, "how_its_cells_were_made": "The learned potential PET-MAD-S 1.6 cooled 6 melts of about 99 atoms (starting temperature 3400 to 3900 K) at 75 to 86 K/ps, with its pressure corrected to DFT's, to 45% of their starting temperature, and then to 300 K in a few ps. VASP, in r²SCAN+rVV10 without spin, then relaxed each glass's atoms and volume at 0 K. Springs kept the hot anions from pairing. So fast a quench leaves more disorder than a real glass has, and the composition may really crystallise or unmix.", "cell": "Number 4 of 6. One cell's values scatter about the glass's.", "atoms_in_the_cell": {"La": 18, "O": 63, "Ti": 18}, "structure": {"method": "A learned potential's quench, last relaxed in r²SCAN+rVV10 by our DFT code.", "cubic_cell_side_angstrom": 11.227, "positions_angstrom": {"La": [[8.81, 4.9, 2.77], [5.86, 10.61, 5.22], [7.22, 8.75, 9.24], [9.21, 10.33, 6.49], [1.77, 11.06, 6.69], [9.31, 11.16, 1.15], [2.84, 9.34, 10.55], [6.4, 2.0, 2.42], [7.75, 3.46, 7.61], [3.26, 8.89, 3.36], [3.95, 2.85, 7.03], [1.17, 7.23, 6.93], [0.62, 3.13, 1.76], [10.65, 5.95, 10.45], [0.18, 3.58, 7.33], [6.29, 5.23, 11.1], [10.92, 8.07, 3.26], [4.8, 4.86, 3.33]], "O": [[6.6, 4.23, 1.92], [7.44, 3.81, 9.87], [7.3, 6.67, 1.99], [10.01, 3.97, 9.15], [2.37, 1.81, 5.49], [4.16, 9.88, 1.23], [5.89, 7.41, 7.72], [8.49, 8.91, 2.47], [8.54, 1.64, 9.16], [7.61, 8.82, 5.28], [3.93, 4.14, 9.3], [7.98, 0.56, 4.91], [4.8, 9.44, 8.95], [8.94, 6.8, 4.28], [1.28, 5.36, 8.85], [1.68, 1.28, 2.87], [2.13, 2.53, 11.15], [5.58, 4.51, 6.68], [10.8, 0.52, 5.3], [4.04, 2.42, 2.09], [3.15, 0.39, 9.78], [10.5, 5.94, 6.83], [4.03, 4.8, 0.85], [10.53, 8.41, 5.66], [0.45, 8.0, 9.54], [3.43, 6.61, 7.65], [2.49, 4.09, 3.38], [9.81, 4.1, 0.67], [6.38, 11.22, 10.14], [0.8, 10.63, 10.55], [10.2, 1.52, 2.96], [6.97, 11.12, 1.86], [10.97, 10.41, 8.01], [5.51, 2.55, 11.19], [11.03, 4.48, 3.74], [6.77, 10.58, 7.49], [9.51, 2.71, 6.24], [3.37, 6.89, 10.57], [1.41, 1.79, 8.31], [5.79, 8.94, 3.24], [8.2, 6.75, 10.52], [9.96, 6.91, 1.38], [7.89, 5.75, 6.71], [1.49, 10.08, 4.47], [10.83, 1.73, 11.01], [2.45, 9.06, 7.86], [4.26, 8.85, 5.78], [1.87, 8.1, 1.39], [10.98, 10.23, 2.46], [8.95, 8.24, 7.73], [4.14, 0.12, 3.83], [3.73, 6.72, 2.58], [8.09, 1.9, 0.46], [1.24, 5.37, 0.85], [1.85, 4.69, 6.13], [6.6, 8.57, 0.29], [6.15, 6.49, 4.57], [5.87, 1.93, 8.41], [4.24, 0.36, 7.0], [9.29, 9.44, 10.65], [8.06, 3.03, 3.9], [4.78, 2.69, 4.63], [1.5, 6.91, 4.41]], "Ti": [[10.84, 9.56, 9.6], [9.45, 2.82, 10.52], [5.91, 9.69, 1.53], [1.39, 5.06, 4.41], [5.37, 0.06, 8.44], [6.2, 6.16, 6.38], [3.86, 3.06, 0.4], [3.32, 1.74, 3.9], [0.44, 0.19, 3.65], [2.65, 6.46, 1.09], [6.93, 1.73, 10.14], [8.35, 7.7, 0.93], [3.02, 5.66, 9.19], [4.17, 8.37, 7.51], [1.56, 1.16, 10.02], [9.27, 7.11, 6.27], [7.4, 7.88, 3.77], [9.24, 1.84, 4.62]]}}, "density": {"method": "The volume that VASP's r²SCAN+rVV10 gave after the learned potential's quench.", "known_error": "It was 4% from the measured density (root mean square) in 45 oxide glasses and dense films.", "g_per_cm3": 5.13}, "thermal_conductivity": {"method": "Calculated by the harmonic theory of Allen and Feldman, in r²SCAN+rVV10 without spin, by our plane-wave PAW DFT code. That relaxed the cell's atoms again at its volume, to 0.003 eV/Å, and found its force constants by perturbation theory, at 500 eV and Γ. They were interpolated to 4×4×4 wavevectors, with the long-ranged forces of the Born charges. A mode's diffusivity sums its couplings to the others by the heat flux, and we gave that sum's delta function a Gaussian's standard deviation of 1 meV, which is four spacings of the lower half of the modes. The modes have Bose–Einstein statistics, and the structure is frozen at every temperature. Anharmonicity, the long free paths of sound waves, any electrons' heat and a film's interfaces are left out.", "known_error": "It usually reads low, and it failed its check on films. For about 55 bulk oxide glasses at room temperature, it gave a median 0.8 of the measured value, and 0.65 to 1.1 for eight in ten. About a quarter of those were measured as diffusivities, which we multiplied by our own heat capacities. For 19 oxide and nitride films the median was 0.8 too, but that range was 0.5 to 1.6, and it predicted the changes between one laboratory's films no better than assuming none. In–Zn and In–Ga–Zn oxides read 0.45 to 0.75, and no oxide of Hf or Zr could be checked. Other temperatures are nearly unchecked, and the cold values can be much lower still, as Si₃N₄'s was at 100 K.", "at_300_k_w_per_m_k": 0.723, "along_x_y_and_z_at_300_k_w_per_m_k": [0.751, 0.728, 0.69], "by_temperature_w_per_m_k": {"100 K": 0.379, "150 K": 0.51, "200 K": 0.605, "250 K": 0.673, "300 K": 0.723, "400 K": 0.785, "500 K": 0.82, "600 K": 0.842}}, "dielectric_response": {"method": "Perturbation theory in r²SCAN+rVV10 by our DFT code, on a shifted 2×2×2 mesh, with the ions' part from the harmonic modes at Γ. One soft mode can dominate that part in a cell.", "known_error": "These weren't themselves checked against measurements. In 356 oxide cells both constants were a median 2% above those of a method in VASP, whose static constant erred by about 25% against measured oxides. That one was 1.6 to 1.8 times too high for five of nine films with much La or Zr, and only 0.4 to 0.6 of the four highest measured constants, those of Nb₂O₅, SrTa₂O₆, LaLuO₃ and a bismuth borate.", "electronic_dielectric_constant": 4.39, "static_dielectric_constant": 20.3, "mean_born_charges_e": {"La": 4.29, "O": -2.49, "Ti": 4.41}}, "run_times": ["r²SCAN+rVV10 relaxation, perturbation theory with a field and Allen–Feldman sums in our DFT code (99 atoms): 590 s on 16 vCPUs (AMD EPYC)."]}